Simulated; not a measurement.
{"formula": "Li3Pu3SnS8", "space_group": "R-3m", "property": "relaxed structure and formation energy", "method": {"name": "r²SCAN", "program": "dft", "known_error": "On compounds of Pa to Cm in our tests, with or without rVV10, it missed over 50 measured formation enthalpies by 0.07 to 0.08 eV per atom and 147 volumes by 2.2% on average."}, "notes": ["A learned potential took the relaxation's first steps, and DFT finished it. No distortion of lower symmetry was looked for, except any that an order of spins or orbitals brings, so the crystal may be unstable against one.", "The values with spin–orbit coupling rest on a further run, with no atom moved and the spins started along c. All the others leave it out. With Pa to Cm we haven't tested the coupling's effect on the formation energy against measurement, and it can differ much between functionals and between programs.", "The hull is built from a list of measured and predicted phases of these elements, in the same method. Most of those were relaxed by a learned potential and then loosely by DFT, which in a few left the potential's cell as it was.", "In our tests the cohesive energies of Th to Cm missed by up to 1 eV per atom.", "The density takes Pu's mass number as 244.", "The states at the Fermi level are averaged over about 0.1 eV.", "A label such as S1 counts that element's sites, in the structure's order.", "Our list of phases has no other structure of this formula, so none was compared.", "A partly filled 5f shell has several states in r²SCAN, and a calculation can end in one that is up to 0.1 eV per atom above the lowest, with another gap and another ranking of the magnetic orders.", "The moments on plutonium are the spins alone, without the orbital moment, which opposes the spin and is usually as large or larger. The real moments on plutonium, and their order, may be quite different, or they may vanish. With five 5f electrons plutonium's real moment is about 1 μB at most, and with six it is zero, so a larger spin here doesn't mean a larger real moment.", "Plutonium has no stable isotope, so this crystal is radioactive.", "r²SCAN puts the filled 5f levels of plutonium too high and the empty ones too low, which can close a gap, and then makes its magnetic order unreliable.", "r²SCAN can give a metal moments that are too large, or that the real one lacks, and can choose the wrong order."], "caution": "Some of these results are doubtful; see the notes after them.", "structure": {"cell": {"a": 7.966, "c": 18.332}, "sites": [["Li", "9d", 0.5, 0, 0.5], ["Pu", "9e", 0.5, 0, 0], ["Sn", "3a", 0, 0, 0], ["S", "6c", 0, 0, 0.2494], ["S", "18h", 0.1548, 0.8452, 0.0807]], "relaxed_in": "r²SCAN", "before_relaxation": {"source": "a calculated one from the Alexandria database", "space_group": "R-3m", "cell": {"a": 7.92, "c": 18.204}, "sites": [["Li", "9d", 0.5, 0, 0.5], ["Pu", "9e", 0.5, 0, 0], ["Sn", "3a", 0, 0, 0], ["S", "6c", 0, 0, 0.251], ["S", "18h", 0.1602, 0.8398, 0.0811]]}}, "values": {"formation_energy_eV_per_atom": -1.62, "energy_above_hull_meV_per_atom": 37, "cohesive_energy_eV_per_atom": 4.38, "band_gap_eV": 0.0, "states_at_fermi_level_per_eV_per_atom": 0.22, "unenhanced_sommerfeld_coefficient_mJ_per_K2_per_mol_of_atoms": 0.51, "density_g_per_cm3": 5.58, "volume_Å3_per_atom": 22.39, "magnetic_order": "ferromagnetic", "kind_of_order_is_decided_in_this_method": false, "net_moment_μB_per_formula_unit": 14.96, "formation_energy_with_spin_orbit_eV_per_atom": -1.606, "band_gap_with_spin_orbit_eV": 0.0, "states_at_fermi_level_with_spin_orbit_per_eV_per_atom": 0.27, "dimensions_of_bonding": 3, "is_polar": false, "nearest_neighbours_Å": {"Sn–S": 2.6, "Li–S": 2.72, "Pu–S": 2.77}, "neighbours": {"Li": "6 S (4 at 2.72 and 2 at 2.76 Å) [LiS₆ octahedron, angles 86 to 94°]", "Pu": "6 S (2 at 2.77 and 4 at 2.81 Å) [PuS₆ octahedron, angles 81 to 99°]", "Sn": "6 S at 2.60 Å [SnS₆ octahedron]", "S1": "3 Li at 2.76 Å and 3 Pu at 2.77 Å", "S2": "1 Sn at 2.60 Å, 2 Li at 2.72 Å and 2 Pu at 2.81 Å"}, "shortest_distances_of_other_pairs_Å": {"Li–Pu": 3.82, "Li–Sn": 3.82, "Li–Li": 3.98, "Pu–Pu": 3.98, "Pu–Sn": 3.98}, "lowest_mixture_of_other_formulas": [{"formula": "Pu2S3", "space_group": "Pnma", "share_of_atoms": 0.5, "formation_energy_eV_per_atom": -2.167, "structure_is_by_analogy": true}, {"formula": "Li4SnS4", "space_group": "Pnma", "share_of_atoms": 0.3, "formation_energy_eV_per_atom": -1.209, "structure_is_from": "the Materials Project"}, {"formula": "Li2SnS3", "space_group": "Cc", "share_of_atoms": 0.2, "formation_energy_eV_per_atom": -1.052, "structure_is_by_analogy": true}], "energy_above_that_mixture_meV_per_atom": 37}, "notes_on_the_results": {"notes": ["Through its 6 S, Li shares edges with 4 Li, 4 Pu and 2 Sn, and corners with 6 Pu. Through its 6 S, Pu shares edges with 4 Li, 4 Pu and 2 Sn, and corners with 6 Li. Through its 6 S, Sn shares edges with 6 Li and 6 Pu.", "The formation energy is relative to bcc Li, distorted δ-Pu (not its usual form, antiferromagnetic in r²SCAN, unlike the real metal), grey Sn and orthorhombic S₈.", "The Li₂SnS₃ in the mixture lies 8 meV per atom below a measured form, which is in space group C2/c (COD 4002128).", "The magnetic order is undecided, since the lowest states are too close to rank with confidence."]}, "run_times": {"relaxation_and_ground_state": ["The learned potential PET-OMat, first guess at the structure, which DFT may not use (15 atoms): 8 s on 4 vCPUs (AMD EPYC).", "r²SCAN single point, 2 runs (15 atoms, spin-polarised): 57 s (3×3×3 k-mesh) and 60 s (98 k-points, light settings) on 4 vCPUs (Intel Xeon).", "r²SCAN single point, 10 runs (spin-polarised): from 16 s (15 atoms, 128 k-points, light settings) to 7.2 min (30 atoms, 64 k-points, light settings) on 16 vCPUs (Intel Xeon), summing to 19 min.", "r²SCAN relaxation (15 atoms, 5×5×5 k-mesh, spin-polarised, 6 steps): 3.6 min on 16 vCPUs (Intel Xeon).", "r²SCAN single point with band energies, 2 runs (15 atoms, 400 k-points, spin-polarised): 72 s (bands at 33 k-points) and 85 s (bands at 91 k-points) on 16 vCPUs (Intel Xeon).", "r²SCAN single point with density of states (15 atoms, 4×4×4 k-mesh, 8×8×8 k-mesh for the density of states, spin-polarised): 42 s on 16 vCPUs (Intel Xeon).", "r²SCAN+SOC single point with density of states (15 atoms, 4×4×4 k-mesh, 8×8×8 k-mesh for the density of states): 6.2 min on 16 vCPUs (Intel Xeon).", "Together these used 8.8 vCPU-hours."]}}